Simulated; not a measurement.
{"formula": "V3W(PO4)6", "space_group": "P1", "property": "effective masses", "method": {"name": "r²SCAN+U without spin–orbit coupling or phonons, as the bare bands' conductivity masses, averaged over each edge's carriers at 300 K", "program": "The DFT code and BoltzTraP2 26.3.1"}, "notes": ["A carrier's mass is the harmonic mean over directions.", "The distance to the next band is the least at one k-point, among the states within 0.1 eV of the edge.", "A density-of-states mass is that of one band with both spins which would hold as many carriers.", "The moments are held in their order, which a real crystal may have lost at 300 K. Another order, even of nearly the same energy, can halve or double a heavy mass.", "Values are capped at 50 mₑ. A heavier mass is only rough, and the interpolation's noise can make it far too light.", "These masses can depend strongly on the U, and with the same U two codes differed by a quarter in one of our tests. Real carriers in such a crystal may hop as small polarons, which are left out.", "Coordinates of k are in the reciprocal axes of the conventional cell.", "The remaining notes are on the crystal's structure and ground state.", "r²SCAN+U can choose the wrong magnetic order, or give one to a crystal that really has none.", "A U can give moments to a compound with one d electron that really has none, as it does the metal SrVO₃, and VO₂, whose ions really pair.", "With a U, an order of the d orbitals can distort a crystal far more than it really does."], "caution": "Some of these results are doubtful; see the notes after them.", "values": {"electron_mass_mₑ": 24, "electron_masses_by_direction_mₑ": {"at 17° from [1−1−1]": 20, "at 16° from [110]": 22, "at 22° from the normal to the ab plane": 33}, "electron_density_of_states_mass_mₑ": 12, "effective_density_of_conduction_states_at_300_K_per_cm3": 1e+21, "conduction_bottom_at": "near k = (−0.11, 0.24, 0.18)", "distance_to_the_next_conduction_band_of_its_spin_eV": 0.01, "distance_to_the_conduction_bottom_of_the_other_spin_eV": 0.73, "hole_mass_mₑ": 31, "hole_masses_by_direction_mₑ": {"at 2° from [110]": 18, "at 8° from the normal to the ab plane": 36, "at 8° from [1−10]": "over 50"}, "hole_density_of_states_mass_mₑ": 12, "effective_density_of_valence_states_at_300_K_per_cm3": 1e+21, "valence_top_at": "near k = (0.37, 0.09, −0.03)", "distance_to_the_next_valence_band_of_its_spin_eV": 0.02, "distance_to_the_valence_top_of_the_other_spin_eV": 1.06}, "structure": {"cell": {"a": 8.383, "b": 8.405, "c": 8.706, "alpha": 90.58, "beta": 118.34, "gamma": 119.71}, "sites": [["V", "1a", 0, 0, 0], ["V", "1a", 0.0002, 0.4972, 0.5109], ["V", "1a", 0.5724, 0.28, 0.8621], ["W", "1a", 0.567, 0.7779, 0.3551], ["P", "1a", 0.0553, 0.3837, 0.1762], ["P", "1a", 0.0745, 0.1786, 0.691], ["P", "1a", 0.5014, 0.8866, 0.6927], ["P", "1a", 0.5037, 0.1099, 0.1779], ["P", "1a", 0.7863, 0.6042, 0.6864], ["P", "1a", 0.7931, 0.669, 0.1845], ["O", "1a", 0.0403, 0.1968, 0.1594], ["O", "1a", 0.0422, 0.1622, 0.8493], ["O", "1a", 0.0665, 0.4393, 0.35], ["O", "1a", 0.105, 0.3639, 0.6552], ["O", "1a", 0.26, 0.1659, 0.7202], ["O", "1a", 0.2818, 0.5495, 0.2097], ["O", "1a", 0.2929, 0.7285, 0.6717], ["O", "1a", 0.296, 0.0961, 0.1346], ["O", "1a", 0.4697, 0.9144, 0.2101], ["O", "1a", 0.4931, 0.8403, 0.5139], ["O", "1a", 0.5308, 0.0825, 0.7154], ["O", "1a", 0.534, 0.1202, 0.02], ["O", "1a", 0.6167, 0.446, 0.7135], ["O", "1a", 0.6269, 0.4756, 0.0274], ["O", "1a", 0.6432, 0.7212, 0.2014], ["O", "1a", 0.6523, 0.634, 0.5023], ["O", "1a", 0.6971, 0.8971, 0.8531], ["O", "1a", 0.699, 0.2684, 0.3568], ["O", "1a", 0.8569, 0.0033, 0.5124], ["O", "1a", 0.8855, 0.3908, 0.0074], ["O", "1a", 0.917, 0.5434, 0.6575], ["O", "1a", 0.9239, 0.6537, 0.369], ["O", "1a", 0.941, 0.8303, 0.1441], ["O", "1a", 0.948, 0.7963, 0.8371]], "relaxed_in": "r²SCAN+U (U = 1 eV on V and 3 eV on W)", "starting_structure": "a calculated one from the Materials Project"}, "ground_state": {"method": "r²SCAN+U", "program": "dft", "energy_above_hull_meV_per_atom": 1, "magnetic_order": "ferromagnetic", "kind_of_order_is_decided_in_this_method": false}, "notes_on_the_results": {"notes": ["The conduction band comes within 0.02 eV of its bottom at a point near k = (0.37, 0.09, −0.03) too.", "Holes, whose edge lies at a point near k = (0.37, 0.09, −0.03): 17.8 mₑ at 2° from [110], 36.1 at 8° from the normal to the ab plane and 79 at 8° from [1−10], with a harmonic mean of 31.1. Their density-of-states mass, that of one band with both spins which would hold as many carriers as all their valleys do, is 11.8 mₑ. At the edge's own wavevector, the next band of its spin lies 0.12 eV lower. Among the states within 0.1 eV of the edge, that vertical distance falls to about 0.02 eV. The other spin's edge lies about 1.06 eV lower.", "The gap of these bands, 1.12 eV, is well under HSE06's, 2.75, but HSE06 can overstate the gaps of such compounds, so either may be the nearer.", "The remaining notes are on the crystal's structure and ground state.", "The crystal's relaxation began in space group R3 with 34 atoms in the primitive cell, and didn't keep that symmetry."], "on_the_method": {"known_error": "We have no test on magnets or on bands as narrow as its electrons' and holes', whose masses depend strongly on the functional and the U, and whose real carriers often hop as small polarons."}}, "run_times": {"this_property": ["r²SCAN+U single point with band energies, 5 runs (34 atoms, 108 k-points, spin-polarised): from 1.7 min (bands at 2 k-points) to 4.6 min (bands at 320 k-points) on 16 vCPUs (AMD EPYC), summing to 17 min.", "BoltzTraP2, band interpolation and Boltzmann transport (34 atoms, 9 bands, 326 irreducible k-points): 5 s on 4 vCPUs (AMD EPYC).", "Together these used 4.7 vCPU-hours."]}}